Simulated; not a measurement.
{"formula": "Y4Rh3Ge", "space_group": "Pmm2", "property": "orbital make-up of the electronic states", "method": {"name": "r²SCAN, with Löwdin's projections of the states", "program": "our DFT code", "known_error": "In our tests on 61 crystals, our DFT code and VASP agreed within 0.05 eV on a centre and 1 point on a share nine times in ten, but another choice of orbitals often changes a share by 10 to 60% of itself, and typically moves a centre by 0.1 eV, or by 0.3 for an early metal's d and 0.7 for a metal's p."}, "notes": ["Our DFT code projects the states on free atoms' orbitals, made orthogonal by Löwdin's method, and our own script averages over energy, so counts and shares are approximate.", "A shell's centre is the mean energy of the middle 80% of its filled states, over all its element's atoms, and its marks are the means around their 10% and 90% points. Its count includes its share of the bonds, so a formally empty shell has one too.", "Energies are from the Fermi level, and states are counted down to −12 eV, or −17 for Y 4d, Ge 4s and Ge 4p. A shell may have gaps between its marks, so its centre is a mean and needn't be a level. Weight in a distant band can pull a mark far out, and the centre too.", "Densities of states are of both spins, and are converged to about 5%, except beside narrow peaks and in dips. Those at the Fermi level are averaged over about 0.1 eV, so beside a steep edge they take in its tail.", "The rest of the states lies in shells that aren't named, such as most elements' outer s, or in no orbital, as between the atoms. Most metals' empty p shells aren't projected on, so their neighbours' counts and shares take in part of that weight.", "The d shell of Y is wide enough to take in part of the neighbours' states, so its weight in the filled states and at the Fermi level can be too high."], "structure": {"cell": {"a": 3.906, "b": 4.166, "c": 10.644}, "sites": [["Y", "1a", 0, 0, 0], ["Y", "1b", 0, 0.5, 0.2899], ["Y", "1c", 0.5, 0, 0.5033], ["Y", "1d", 0.5, 0.5, 0.7789], ["Rh", "1a", 0, 0, 0.73], ["Rh", "1b", 0, 0.5, 0.5602], ["Rh", "1c", 0.5, 0, 0.2177], ["Ge", "1d", 0.5, 0.5, 0.07]], "relaxed_in": "r²SCAN", "starting_structure": "a calculated one from the Alexandria database"}, "values": {"filled_shells": {"Y 4d": {"electrons_per_atom": 1.9, "centre_eV": -2.02, "lower_mark_eV": -4.0, "upper_mark_eV": -0.3}, "Rh 4d": {"electrons_per_atom": 8.5, "centre_eV": -2.19, "lower_mark_eV": -3.3, "upper_mark_eV": -1.0}, "Ge 4s": {"electrons_per_atom": 1.3, "centre_eV": -8.72, "lower_mark_eV": -9.2, "upper_mark_eV": -5.9}, "Ge 4p": {"electrons_per_atom": 3.1, "centre_eV": -2.42, "lower_mark_eV": -4.0, "upper_mark_eV": -0.3}}, "states_at_the_fermi_level_per_eV_per_atom": 0.48, "mean_states_per_eV_per_atom_in_ranges_from_the_fermi_level": {"−1.5 to 0 eV": 1.04, "−0.3 to 0 eV": 0.63, "0 to 0.3 eV": 0.46, "0 to 1.5 eV": 0.64}, "shares_at_the_fermi_level_percent": {"Y 4d": 44, "Rh 4d": 23, "Ge 4p": 18, "the rest": 14}, "states_at_the_fermi_level_per_eV_per_atom_of_its_element": {"Y 4d": 0.42, "Rh 4d": 0.3, "Ge 4s": 0.016, "Ge 4p": 0.68}}, "ground_state": {"method": "r²SCAN", "program": "our DFT code", "energy_above_hull_meV_per_atom": 60, "magnetic_order": "none"}, "notes_on_the_results": {"notes": ["Within 1.5 eV of the Fermi level the density of states, per eV and atom and averaged over about 0.1 eV, is highest (1.75) at −1.20 eV. Within 1.5 eV of the Fermi level it is lowest (0.42) at +0.30 eV."]}, "run_times": {"this_property": ["Our DFT code, r²SCAN single point with density of states (8 atoms, 324 k-points, 1,904-point k-mesh for the density of states): 42 s on 16 vCPUs (AMD EPYC)."]}}